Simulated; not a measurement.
{"formula": "Ba2MnZrS5", "space_group": "Cmc2_1", "property": "relaxed structure and formation energy", "method": {"name": "r²SCAN+rVV10", "program": "dft", "known_error": "On compounds with a large volume per atom in our tests, it missed measured formation enthalpies by 0.06 eV per atom and volumes by 1.7% on average. Its competing phases and elements may have used one too. Put on one zero, their energies agreed within 0.13 meV per atom in nine of ten, but about one magnetic run in fifty ended in another state."}, "notes": ["A learned potential took the relaxation's first steps, and DFT finished it. No distortion of lower symmetry was looked for, except any that an order of spins or orbitals brings, so the crystal may be unstable against one.", "The hull is built from a list of measured and predicted phases of these elements, in the same method. Most of those were relaxed by a learned potential and then loosely by DFT, which in a few left the potential's cell as it was.", "In our tests the cohesive energies of 22 transition metals missed by 0.4 eV per atom on average, and a compound carries its elements' errors in proportion.", "A label such as Ba1 counts that element's sites, in the structure's order.", "Our list of phases has no other structure of this formula, so none was compared.", "Its gap is called direct or indirect in the zone of the magnetic cell, which is twice as large as the crystal's primitive cell and folds its bands.", "Without a U, the gap in r²SCAN+rVV10 of a compound with moments on an open d shell can be several times too narrow.", "r²SCAN+rVV10 can choose the wrong magnetic order, or give one to a crystal that really has none."], "values": {"formation_energy_eV_per_atom": -1.982, "energy_above_hull_meV_per_atom": 30, "cohesive_energy_eV_per_atom": 5.24, "band_gap_eV": 0.93, "gap_is_direct": false, "least_direct_gap_eV": 1.01, "density_g_per_cm3": 4.29, "volume_Å3_per_atom": 25.0, "magnetic_order": "antiferromagnetic", "kind_of_order_is_decided_in_this_method": true, "net_moment_μB_per_formula_unit": 0.0, "dimensions_of_bonding": 3, "is_polar": true, "nearest_neighbours_Å": {"Mn–S": 2.32, "Zr–S": 2.47, "Ba–S": 3.04}, "neighbours": {"Ba1": "8 S at 3.06 to 3.51 Å", "Ba2": "8 S at 3.04 to 3.54 Å", "Mn": "4 S (1 at 2.32, 2 at 2.38 and 1 at 2.51 Å) [MnS₄, with angles of 97, 100, 115 and 119°]", "Zr": "6 S at 2.47 to 2.67 Å [ZrS₆ octahedron, angles 81 to 100°]", "S1": "2 Mn at 2.38 Å (115° apart), 1 Zr at 2.63 Å and 2 Ba at 3.51 and 3.54 Å", "S2": "2 Zr at 2.61 Å (100° apart) and 3 Ba (1 at 3.16 and 2 at 3.24 Å)", "S3": "1 Mn at 2.51 Å, 2 Zr at 2.67 Å and 3 Ba (1 at 3.31 and 2 at 3.49 Å)", "S4": "1 Zr at 2.47 Å and 4 Ba (2 at 3.16 and 2 at 3.17 Å)", "S5": "1 Mn at 2.32 Å and 4 Ba (2 at 3.04 and 2 at 3.06 Å)"}, "shortest_distances_of_other_pairs_Å": {"Mn–Zr": 3.44, "Ba–Mn": 3.97, "Ba–Zr": 3.99}, "lowest_mixture_of_other_formulas": [{"formula": "BaZrS3", "space_group": "Pnma", "share_of_atoms": 0.556, "formation_energy_eV_per_atom": -2.162, "structure_is_from": "the Materials Project"}, {"formula": "BaMnS2", "space_group": "Pnma", "share_of_atoms": 0.444, "formation_energy_eV_per_atom": -1.825, "structure_is_from": "the Materials Project"}], "energy_above_that_mixture_meV_per_atom": 30}, "structure": {"cell": {"a": 4.003, "b": 17.737, "c": 12.677}, "sites": [["Ba", "4a", 0, 0.1101, 0], ["Ba", "4a", 0, 0.1279, 0.3745], ["Mn", "4a", 0, 0.4409, 0.2395], ["Zr", "4a", 0, 0.2081, 0.6681], ["S", "4a", 0, 0.0614, 0.6382], ["S", "4a", 0, 0.2867, 0.0357], ["S", "4a", 0, 0.3079, 0.3062], ["S", "4a", 0, 0.3472, 0.6835], ["S", "4a", 0, 0.5004, 0.4025]], "relaxed_in": "r²SCAN+rVV10", "before_relaxation": {"source": "a calculated one from the Alexandria database", "space_group": "Cmc2_1", "cell": {"a": 4.045, "b": 18.045, "c": 12.761}, "sites": [["Ba", "4a", 0, 0.1122, 0], ["Ba", "4a", 0, 0.1259, 0.373], ["Mn", "4a", 0, 0.4341, 0.2413], ["Zr", "4a", 0, 0.2075, 0.667], ["S", "4a", 0, 0.0633, 0.6396], ["S", "4a", 0, 0.2878, 0.0352], ["S", "4a", 0, 0.3063, 0.3066], ["S", "4a", 0, 0.3457, 0.6824], ["S", "4a", 0, 0.4976, 0.3986]]}}, "notes_on_the_results": {"notes": ["Through its 8 S, Ba1 shares faces with 3 Ba, edges with 3 Ba, 2 Mn and 3 Zr, and corners with 4 Ba, 2 Mn and 3 Zr. Through its 8 S, Ba2 shares faces with 3 Ba and 1 Zr, edges with 3 Ba and 2 Zr, and corners with 4 Ba, 5 Mn and 2 Zr. Through its 4 S, Mn shares edges with 2 Ba and 2 Zr, and corners with 7 Ba and 2 Mn (Mn–S–Mn 115°). Through its 6 S, Zr shares a face with 1 Ba, edges with 5 Ba, 2 Mn and 2 Zr, and corners with 5 Ba.", "The formation energy is relative to bcc Ba, antiferromagnetic δ-Mn (lower in r²SCAN+rVV10 than its usual form), ω-Zr (lower in r²SCAN+rVV10 than its usual form) and orthorhombic S₈."]}, "run_times": {"relaxation_and_ground_state": ["The learned potential PET-OMat, first guess at the structure, which DFT may not use (18 atoms): 7 s on 4 vCPUs (Intel Xeon).", "r²SCAN+rVV10 single point (18 atoms, 24 k-points, spin-polarised): 39 s on 4 vCPUs (AMD EPYC).", "r²SCAN+rVV10 single point, 14 runs (spin-polarised): from 17 s (18 atoms, 80 k-points, light settings) to 60 s (36 atoms, 40 k-points, light settings) on 16 vCPUs (AMD EPYC), summing to 8.7 min.", "r²SCAN+rVV10 relaxation, 2 runs (spin-polarised): 47 s (36 atoms, 24 k-points, 5 steps) and 48 s (18 atoms, 81 k-points, 8 steps) on 16 vCPUs (AMD EPYC).", "r²SCAN+rVV10 single point with band energies, 2 runs (36 atoms, 48 k-points, spin-polarised): 1.8 min (bands at 36 k-points) and 3.1 min (bands at 79 k-points) on 16 vCPUs (AMD EPYC).", "Together these used 4.1 vCPU-hours."]}}